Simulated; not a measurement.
{"formula": "Ti2I3Cl3", "space_group": "Amm2", "property": "effective masses", "method": {"name": "r²SCAN+U+rVV10 without spin–orbit coupling or phonons, as the bare bands' conductivity masses, averaged over each edge's carriers at 300 K", "program": "The DFT code and BoltzTraP2 26.3.1"}, "notes": ["A carrier's mass is the harmonic mean over directions.", "The distance to the next band is the least at one k-point, among the states within 0.1 eV of the edge.", "Spin–orbit coupling on its heavy atoms can change the masses markedly.", "Spin–orbit coupling splits a degenerate valence top, and can make the holes' density-of-states mass lighter.", "The moments are held in their order, which a real crystal may have lost at 300 K. Another order, even of nearly the same energy, can halve or double a heavy mass.", "These masses can depend strongly on the U, and with the same U two codes differed by a quarter in one of our tests. Real carriers in such a crystal may hop as small polarons, which are left out.", "The remaining notes are on the crystal's structure and ground state.", "In our tests on five chlorides and bromides, the gap in r²SCAN with a U was up to 1.5 eV too narrow.", "r²SCAN+U+rVV10 can choose the wrong magnetic order, or give one to a crystal that really has none.", "A U can give moments to a compound with one d electron that really has none, as it does the metal SrVO₃, and VO₂, whose ions really pair."], "caution": "Some of these results are doubtful; see the notes after them.", "structure": {"cell": {"a": 6.215, "b": 11.809, "c": 6.922}, "sites": [["Ti", "4c", 0.2462, 0, 0], ["I", "2a", 0, 0, 0.3381], ["I", "4e", 0.5, 0.171, 0.1588], ["Cl", "2b", 0.5, 0, 0.7264], ["Cl", "4d", 0, 0.1388, 0.8571]], "relaxed_in": "r²SCAN+U+rVV10 (U = 1.4 eV on Ti)", "starting_structure": "a calculated one from the Open Quantum Materials Database"}, "values": {"electron_mass_mₑ": 6.2, "electron_masses_by_direction_mₑ": {"along a": 2.9, "along c": 10, "along b": 21}, "electron_density_of_states_mass_mₑ": 10, "effective_density_of_conduction_states_at_300_K_per_cm3": 8.3e+20, "distance_to_the_next_conduction_band_of_its_spin_eV": 0.0, "hole_mass_mₑ": 2.9, "hole_masses_by_direction_mₑ": {"along a": 1.2, "along c": 6.2, "along b": 46}, "hole_density_of_states_mass_mₑ": 6.4, "effective_density_of_valence_states_at_300_K_per_cm3": 4.1e+20, "distance_to_the_next_valence_band_of_its_spin_eV": 0.0}, "ground_state": {"method": "r²SCAN+U+rVV10", "program": "dft", "energy_above_hull_meV_per_atom": 49, "magnetic_order": "antiferromagnetic"}, "notes_on_the_results": {"notes": ["Two bands of one spin meet at the valence top, to within 5 meV.", "The magnetic cell is twice as large as the crystal's primitive cell. That folds the bands, so the next band can be the same one, brought from another wavevector."], "on_the_method": {"known_error": "We have no test on magnets or on bands as narrow as its electrons', whose masses depend strongly on the functional and the U, and whose real carriers often hop as small polarons."}}, "run_times": {"this_property": ["r²SCAN+U+rVV10 single point with band energies, 6 runs (16 atoms, 72 k-points, spin-polarised): from 25 s (bands at 1 k-point) to 10 min (bands at 320 k-points) on 16 vCPUs (Intel Xeon), summing to 18 min.", "BoltzTraP2, band interpolation and Boltzmann transport (16 atoms, 14 bands, 346 irreducible k-points): 4 s on 4 vCPUs (Intel Xeon).", "Together these used 4.8 vCPU-hours."]}}